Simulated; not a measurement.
{"material": "amorphous Zr₈₁Ta₁₉ oxide", "nominal_atomic_percent": {"O": 67.69, "Ta": 6.14, "Zr": 26.17}, "how_its_cells_were_made": "The learned potential PET-MAD-S 1.6 cooled 6 melts of about 99 atoms (starting temperature 3600 to 4000 K) at 80 to 270 K/ps, with its pressure corrected to DFT's, to 45% of their starting temperature, and then to 300 K in a few ps. VASP, in r²SCAN+rVV10 without spin, then relaxed each glass's atoms and volume at 0 K. Springs kept the hot anions from pairing. So fast a quench leaves more disorder than a real glass has, and the composition may really crystallise or unmix.", "cell": "Number 5 of 6. One cell's values scatter about the glass's.", "atoms_in_the_cell": {"O": 67, "Ta": 6, "Zr": 26}, "structure": {"method": "A learned potential's quench, last relaxed in r²SCAN+rVV10 by our DFT code.", "cubic_cell_side_angstrom": 10.639, "positions_angstrom": {"O": [[9.72, 3.08, 6.27], [0.93, 2.98, 9.79], [4.64, 8.22, 7.36], [8.31, 5.6, 10.22], [9.28, 8.03, 0.04], [0.98, 4.27, 7.71], [9.72, 8.86, 5.8], [0.57, 8.65, 3.87], [2.29, 10.44, 3.78], [6.56, 3.2, 5.75], [0.87, 7.9, 1.15], [3.02, 6.49, 0.09], [7.01, 0.04, 4.77], [0.83, 0.39, 9.25], [0.96, 10.39, 1.23], [5.67, 7.02, 3.17], [5.72, 5.01, 0.77], [8.5, 2.72, 3.93], [2.65, 6.1, 8.15], [7.57, 5.25, 7.95], [4.45, 0.18, 8.21], [10.1, 0.76, 4.06], [4.78, 1.22, 5.57], [7.57, 7.95, 8.67], [1.38, 1.73, 5.39], [4.77, 1.36, 2.9], [3.15, 0.8, 10.33], [6.12, 3.01, 8.82], [3.46, 5.26, 2.27], [10.25, 8.45, 8.3], [7.66, 3.12, 0.15], [9.49, 6.16, 6.69], [6.52, 5.81, 5.57], [4.84, 9.11, 4.89], [2.91, 7.63, 3.31], [5.11, 2.12, 0.43], [5.4, 5.97, 8.82], [3.83, 6.14, 5.56], [2.3, 9.73, 6.54], [9.12, 2.39, 8.67], [3.61, 3.89, 6.65], [0.19, 6.26, 9.74], [7.26, 1.55, 2.15], [3.57, 3.45, 4.0], [3.49, 3.87, 10.05], [8.86, 5.2, 4.48], [6.35, 10.5, 10.37], [2.46, 1.77, 7.92], [8.71, 4.67, 1.94], [7.84, 7.1, 1.64], [3.58, 9.22, 1.54], [0.85, 4.86, 0.99], [7.19, 0.4, 7.67], [5.99, 4.02, 3.3], [9.79, 1.67, 0.79], [8.21, 7.57, 4.08], [2.52, 2.68, 1.85], [0.18, 6.17, 3.04], [2.31, 8.87, 9.33], [0.1, 3.1, 2.76], [8.85, 10.25, 9.64], [6.44, 9.51, 2.04], [1.13, 4.33, 4.92], [10.21, 0.43, 6.95], [5.35, 7.88, 0.04], [7.06, 8.7, 6.32], [1.42, 6.88, 5.8]], "Ta": [[6.71, 4.64, 9.82], [2.13, 5.14, 6.49], [10.42, 2.56, 4.55], [8.7, 2.75, 1.82], [2.56, 10.52, 8.33], [1.76, 9.05, 2.39]], "Zr": [[1.29, 1.67, 0.59], [4.2, 2.32, 9.16], [6.61, 1.83, 4.08], [1.74, 4.92, 9.75], [8.77, 9.64, 7.45], [3.16, 8.01, 5.3], [5.62, 10.24, 6.59], [7.72, 1.36, 9.53], [0.27, 2.22, 7.93], [0.5, 10.24, 5.27], [4.96, 4.42, 5.22], [6.34, 6.98, 7.24], [4.49, 3.5, 1.84], [0.22, 9.17, 10.11], [9.92, 6.3, 1.1], [4.95, 0.18, 1.13], [1.58, 4.65, 2.84], [3.87, 7.38, 9.21], [9.24, 6.64, 8.63], [7.3, 8.65, 0.21], [8.19, 4.42, 6.17], [4.25, 7.08, 1.71], [3.24, 1.5, 4.41], [6.67, 8.81, 3.92], [10.07, 7.0, 4.86], [7.38, 5.8, 3.11]]}}, "density": {"method": "The volume that VASP's r²SCAN+rVV10 gave after the learned potential's quench.", "known_error": "It was 4% from the measured density (root mean square) in 45 oxide glasses and dense films.", "g_per_cm3": 6.25}, "thermal_conductivity": {"method": "Calculated by the harmonic theory of Allen and Feldman, in r²SCAN+rVV10 without spin, by our plane-wave PAW DFT code. That relaxed the cell's atoms again at its volume, to 0.003 eV/Å, and found its force constants by perturbation theory, at 500 eV and Γ. They were interpolated to 4×4×4 wavevectors, with the long-ranged forces of the Born charges. A mode's diffusivity sums its couplings to the others by the heat flux, and we gave that sum's delta function a Gaussian's standard deviation of 1.1 meV, which is four spacings of the lower half of the modes. The modes have Bose–Einstein statistics, and the structure is frozen at every temperature. Anharmonicity, the long free paths of sound waves, any electrons' heat and a film's interfaces are left out.", "known_error": "It usually reads low, and it failed its check on films. For about 55 bulk oxide glasses at room temperature, it gave a median 0.8 of the measured value, and 0.65 to 1.1 for eight in ten. About a quarter of those were measured as diffusivities, which we multiplied by our own heat capacities. For 19 oxide and nitride films the median was 0.8 too, but that range was 0.5 to 1.6, and it predicted the changes between one laboratory's films no better than assuming none. In–Zn and In–Ga–Zn oxides read 0.45 to 0.75, and no oxide of Hf or Zr could be checked. Other temperatures are nearly unchecked, and the cold values can be much lower still, as Si₃N₄'s was at 100 K.", "at_300_k_w_per_m_k": 1.0, "along_x_y_and_z_at_300_k_w_per_m_k": [0.991, 0.983, 1.04], "by_temperature_w_per_m_k": {"100 K": 0.481, "150 K": 0.685, "200 K": 0.831, "250 K": 0.933, "300 K": 1.0, "400 K": 1.09, "500 K": 1.14, "600 K": 1.17}}, "dielectric_response": {"method": "Perturbation theory in r²SCAN+rVV10 by our DFT code, on a shifted 2×2×2 mesh, with the ions' part from the harmonic modes at Γ. One soft mode can dominate that part in a cell.", "known_error": "These weren't themselves checked against measurements. In 356 oxide cells both constants were a median 2% above those of a method in VASP, whose static constant erred by about 25% against measured oxides. That one was 1.6 to 1.8 times too high for five of nine films with much La or Zr, and only 0.4 to 0.6 of the four highest measured constants, those of Nb₂O₅, SrTa₂O₆, LaLuO₃ and a bismuth borate.", "electronic_dielectric_constant": 4.84, "static_dielectric_constant": 28.1, "mean_born_charges_e": {"O": -2.6, "Ta": 6.07, "Zr": 5.31}}, "notes_on_the_results": {"remarks": ["2 of the 6 melts showed Bragg peaks at first, and ended amorphous only when cooled again, faster."]}, "run_times": ["r²SCAN+rVV10 relaxation, perturbation theory with a field and Allen–Feldman sums in our DFT code (99 atoms): 517 s on 16 vCPUs (AMD EPYC)."]}